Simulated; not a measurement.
{"step": "RhH(CO)4* → RhH(CO)3* + CO*", "covered_by": "O*, 8 in the cell, or 7.9 a nm²", "face": "Rh(111)", "about": "Part of a network of reactions for the thermal atomic layer deposition of Rh on itself. The slab was cut from the crystal at rev-vdW-DF2's lattice (a = 3.811 Å), and is 6.6 Å thick, with its lowest 50% of atoms held. In rev-vdW-DF2's tests of this slab with Cl, CO and an adatom, a finer k-mesh than the energies' moved an energy of adsorption by up to 0.01 eV (0.6%), a wider cell (where the site was the same) by 0.04 eV (2.1%), and more held layers by 0.06 eV (3.0%), where the percentages are of those energies' mean size. The clean slab has no moment in rev-vdW-DF2, but r²SCAN+rVV10 has a magnetic state that is 3 meV an atom lower, which isn't used.", "method": "Plane-wave PAW DFT in our DFT code. rev-vdW-DF2 made the structures and vibrations, from starts that learned potentials proposed, and r²SCAN+rVV10, optB88-vdW and RPBE are single points on those structures. optB88-vdW is close kin to rev-vdW-DF2, so their agreement shows little. RPBE has no dispersion, so it binds large fragments too weakly, to the slab and to each other. A star marks what is adsorbed. Energies are electronic, with no zero-point energy unless they say so. PET-MAD ran with D3 dispersion. The slab is Rh64, with its lowest 32 atoms held, in a cell of 1.01 nm² by 25 Å, with a dipole correction. Its k-mesh is 2×2 shifted for structures and 3×3 shifted for energies, which are extrapolated from a Gaussian smearing of 0.2 eV. Each energy had a search for lower electronic states. rev-vdW-DF2's also tested for a magnet, and the other methods have spin only where it found one. In a bond or a structure the slab's atoms are marked (s) and the layer's (l), and z is from the slab's highest atom under the layer alone. Atoms count as bonded within 1.22 times the sum of their covalent radii plus 0.1 Å, and hollows of different stacking aren't told apart. Wavenumbers are with the slab held still, so by the reduced mass the stretch of a bond to one of its atoms is too low, by up to about half where that atom is much the lighter. The layer is held still too, so the stretch of a heavy atom's bond to one of its light atoms can be several times too low. The layer's copies are spectators, and whatever the equation names is added to them. Every structure has that same count, which stay whole on the slab but are arranged anew, and its energy is taken against the layer alone, as its own search arranged it, which needn't be the lowest way. What is added can squeeze the spectators into the rest of a small cell, which can cost more than on a wide face at this coverage. Only a metal atom that is added, bare or in a complex, may bond to spectators, and not if one of its ligands is their like. Any other bond to one counts as another species, and so as another step. Whether such a layer would form, or last at a process's temperature, isn't tested here. Each reactant and product is at its lowest found, in a cell of its own with the whole layer. But RhH(CO)4* was sought by landing the free molecule, so a lower form may lie behind a barrier. A path may pass through such a form, and the values still count from the given one.", "the_layer_alone_in_rev-vdW-DF2": {"copies_by_their_bonds": {"O to 3 Rh": 8}}, "search": "The learned potential PET-MAD began 18 scans and 40 guesses with the bonds half made, tried tops in 80 further arrangements of the spectators, and refined the lowest. A further search put DFT's top on the clean face among the spectators. DFT tried only the lowest few paths, and a lower one may exist. Moves between sites, of the spectators too, are taken to be faster than the step.", "known_errors": ["Against 15 barriers of small molecules on Ru, Rh, Ir and NiAl, derived from measurements (three are those of functionals that match molecular beams, one of them RPBE), the mean absolute error was 0.41 eV (46% of the mean size) in rev-vdW-DF2, 0.50 (55%) in r²SCAN+rVV10, 0.35 (39%) in optB88-vdW and 0.16 (18%) in RPBE. On average rev-vdW-DF2 put the 7 from the gas 0.56 eV (77%) too low, the 5 splittings on the surface 0.29 eV (31%) too low and the 3 recombinations 0.28 eV (22%) too high. In rev-vdW-DF2, 29 differences between them of over 0.2 eV (0.87 on average) were 58% off, and 86% had the right sign. So rev-vdW-DF2 missed our pass mark (0.2 eV and 25%, with differences under 50% off and 85% right in sign). RPBE met it. Trends between faces are barely tested. No measured case had a halogen, a precursor or a large ligand, or was on Mo or a silicide.", "In all 26 whole reactions that were checked against tabulated enthalpies (of metal halides, carbonyls and RuO₄), all four methods put the way from the gaseous precursor to the film too far uphill, by a mean 1.6 to 1.9 eV a molecule (47% to 57% of the mean size). Their spread doesn't show this error, and how it's shared among the steps is unknown.", "That check is of clean faces. Among spectators only two values were checked, water's binding among O on Ru and CO's barrier to burning among O on Rh (with 0.44 of a layer, against the measured 0.5), and the mean absolute error was 0.18 eV (20% of the mean size) in rev-vdW-DF2, 0.33 (37%) in r²SCAN+rVV10, 0.18 (21%) in optB88-vdW and 0.27 (30%) in RPBE. These are too few for a pass.", "A lower arrangement may exist. A fragment that is no step's reactant has seldom had such a start.", "Of 161 random states and tops on covered faces, a search twice as long from another seed found one lower by over 0.1 eV for 29 (18%), by 1.12 eV at most, and only a higher one for 25. It found one for 1 of the 2 that had none.", "In 14 random cases with no spin in the narrower cells, VASP's r²SCAN+rVV10 gave the saddles' heights over their two ends within 0.008 eV of this program's on average (1.0% of their mean size), and 0.04 eV at worst."], "outcome": "On the lowest proposed path DFT found no saddle, and its products relaxed straight back to the reactants. The path may rise further, so the barrier is a lower bound for it. The top is no stationary point: DFT relaxed it with its reacting coordinates held where PET-MAD's path was highest, and with springs on any other bond within the adsorbate that was about to part.", "top_above_the_reactants_eV": {"covered": {"rev-vdW-DF2": 0.23, "r²SCAN+rVV10": 0.4, "optB88-vdW": 0.12, "RPBE": 0.13, "range": "0.28 eV, 127% of their mean size (0.28 eV without RPBE)"}}, "top_above_the_free_molecule_eV": {"covered": {"rev-vdW-DF2": -1.49, "r²SCAN+rVV10": -2.03, "optB88-vdW": -1.47, "RPBE": 0.52, "range": "2.55 eV, 185% of their mean size (0.56 eV without RPBE)", "signs": "differ, but only by RPBE's"}, "clean": {"rev-vdW-DF2": -3.44, "r²SCAN+rVV10": -4.15, "optB88-vdW": -3.36, "RPBE": -1.79}}, "entrance": "PET-MAD pressed the molecule through the layer onto the slab and lifted it off in several ways, and DFT relaxed only the highest point of the lowest one or two, with the height of its centre held and springs that keep its bonds from stretching far, which can raise it. A point whose layer then moved by over 0.8 Å is passed over, so the easiest way in may be lower. It lay 3.8 Å from the slab, and at -0.28 eV against the free molecule in rev-vdW-DF2. So no clear barrier over the gas was seen, but the potential may hide one further in.", "rates": {"about": "By transition-state theory, at kT/h over the highest in free energy of the top and the two sides, with no tunnelling, diffusion or count of equivalent paths. Where two fragments meet, a constant is per site, and is to be multiplied by both coverages. The adsorbate's atoms vibrate harmonically on a rigid slab, with imaginary modes and those under 50 cm⁻¹ raised to that, which understates the entropy of what is loosely bound. They leave out the layer's own vibrations and the entropy of its arrangements. The products apart have no energy here, so no rise to them is counted.", "°C": [200, 300, 400], "forward": {"rev-vdW-DF2_zero_point_change_to_the_top_eV": -0.06, "rev-vdW-DF2_prefactor_over_the_top_at_300_°C_per_s": "1.2e+13", "log10_rate_constant_per_s": {"rev-vdW-DF2": [11.2, 11.6, 11.9], "r²SCAN+rVV10": [9.4, 10.1, 10.6], "optB88-vdW": [12.3, 12.5, 12.7], "RPBE": [12.3, 12.5, 12.6], "range": [2.9, 2.4, 2.1], "range_without_RPBE": [2.9, 2.4, 2.1]}}, "from_the_gas": {"about": "Of an ideal gas that is trapped at every collision, and then either leaves or takes this step, on 15 sites a nm². It assumes a free way to where the path begins, which may be a ready hole in the layer, so the real chance may be orders of magnitude lower.", "collisions_per_site_and_s_at_10_Pa": [5500.0, 5000.0, 4600.0], "log10_chance_per_collision_if_the_way_in_is_free": {"rev-vdW-DF2": [0.0, 0.0, 0.0], "r²SCAN+rVV10": [0.0, 0.0, 0.0], "optB88-vdW": [0.0, 0.0, 0.0], "RPBE": [-12.6, -11.5, -10.7], "range": [12.6, 11.5, 10.7], "range_without_RPBE": [0.0, 0.0, 0.0]}}}, "in_rev-vdW-DF2": {"apart": {"RhH(CO)4*": "Rh to 3 Rh; C to 1 Rh (×2); C to 3 Rh; H to 3 Rh", "CO*": "C to 1 Rh"}, "along_the_path": {"before": {"eV_against_the_top_on_the_structures_mesh": -0.03, "parting_Rh1–C4_Å": 2.8, "bonded": "Rh to 3 Rh; C to 1 Rh (×3); H to 1 Rh"}, "top": {"eV_against_the_top_on_the_structures_mesh": 0.0, "parting_Rh1–C4_Å": 2.37, "bonded": "Rh to 4 Rh; C to 1 Rh (×3); H to 1 Rh"}}, "at_the_top": {"bonds_to_the_slab_Å": {"Rh1–Rh(s)": [2.62, 2.67, 2.98, 3.0], "C2–Rh(s)": [2.09], "C4–Rh(s)": [1.93], "C6–Rh(s)": [2.14], "H10–Rh(s)": [1.72]}, "own_bonds_Å": {"Rh1–C2": 2.03, "C2–O3": 1.17, "Rh1–C4": 2.37, "C4–O5": 1.16, "Rh1–C6": 1.99, "C6–O7": 1.17, "Rh1–C8": 1.91, "C8–O9": 1.15, "Rh1–H10": 1.79}, "bader_charge_e": -0.09, "bader_charges_e": {"Rh1": 0.45, "C2": 0.92, "O3": -1.05, "C4": 0.91, "O5": -1.04, "C6": 0.9, "O7": -1.05, "C8": 1.03, "O9": -1.07}, "work_function_eV": {"the_layer_alone": 6.42, "with_it": 6.33}, "wavenumbers_cm-1": "15i 44 60 69 81 97 111 124 149 168 211 249 269 348 366 380 390 408 434 441 459 463 502 527 1019 1386 1872 1883 1916 2061", "to_the_nearest_spectators_Å": ["H10–O(l) 2.42", "C2–O(l) 2.62", "H10–O(l) 2.79"], "structure_Å": "Rh1 0.00 0.00 2.13; C2 -1.94 0.59 2.23; O3 -2.78 0.65 3.03; C4 2.15 -0.98 2.02; O5 2.76 -1.25 2.97; C6 0.75 1.85 2.11; O7 0.99 2.76 2.78; C8 0.02 -0.44 3.98; O9 0.01 -0.70 5.10; H10 -0.67 -1.51 1.44; Rh(s) -0.62 -1.01 -0.21; Rh(s) -1.94 1.24 0.24; Rh(s) 2.01 -0.92 0.10; Rh(s) 0.77 1.44 0.01; O(l) -0.65 -3.91 1.22; O(l) -1.75 2.99 1.21; O(l) -3.29 -2.43 1.20"}}, "notes": ["RhH(CO)4* is bound differently on the clean face (Rh to 3 Rh; C to 1 Rh (×3); H to 3 Rh), so the two faces' values are of unlike states.", "In RPBE the reactant lies above the free molecule at this structure, so barriers and rates from that state mean little there."], "doubts": ["Some of these results are doubtful; see the notes after them."], "notes_on_the_results": {"doubts": ["RhH(CO)4* has a ligand that touches its Rh only by another atom than the usual C, which is 2.78 Å away.", "In rev-vdW-DF2 4 of 9 starts of RhH(CO)4* didn't stay as they were. The lowest of those became RhH(CO)3* + CO*, 0.05 eV below the given state, which may be short-lived.", "On PET-MAD 10 of 56 starts of RhH(CO)4* broke up, so it may split where it reaches the slab, as most of those starts put it in a ready hole in the layer. Its state is only the lowest that stayed whole.", "RhH(CO)4* on the clean face is 0.26 eV higher in rev-vdW-DF2 in the lowest pose found with no bond past the usual limit.", "In rev-vdW-DF2 3 of 5 starts of RhH(CO)4* on the clean face didn't stay as they were. The lowest of those became RhH(CO)3* + CO*, 0.46 eV below the given state, which may be short-lived.", "On PET-MAD 87 of 112 starts of RhH(CO)4* on the clean face broke up, so it may split as it lands. Its state is only the lowest that stayed whole."]}, "run_times": ["a search for a fragment's layers with the learned potential PET-MAD (84 atoms): 712 s on 16 vCPUs (AMD EPYC).", "anneals by molecular dynamics, and relaxations with a learned potential, and not DFT (72 atoms): 113 s on one shared H100.", "relaxations with a learned potential, and not DFT (72 atoms): 1 s on one shared H100.", "rev-vdW-DF2 relaxation of a slab in our DFT code, 5 runs (72 atoms): 29 to 51 s each on 16 vCPUs (AMD EPYC).", "rev-vdW-DF2 single point on a slab in our DFT code, with a search for lower electronic states, 4 runs (72 to 82 atoms): 44 to 364 s each on 16 vCPUs (AMD EPYC, Intel Xeon).", "a search for a fragment's poses with the learned potential PET-MAD (74 atoms): 1,387 s on 16 vCPUs (AMD EPYC).", "a search for a step's saddles with the learned potential PET-MAD, 3 runs (74 to 82 atoms): 697 to 2,025 s each on 16 vCPUs (AMD EPYC).", "a search for a fragment's poses among spectators with the learned potential PET-MAD (82 atoms): 809 s on 16 vCPUs (AMD EPYC).", "rev-vdW-DF2 search for a saddle and its ends in our DFT code, with the learned potential PET-MAD choosing the steps, 3 runs (82 atoms): 492 to 3,169 s each on 16 vCPUs (Intel Xeon).", "r²SCAN+rVV10 single point on a slab in our DFT code, with a search for lower electronic states, 2 runs (72 to 82 atoms): 326 to 417 s each on 16 vCPUs (Intel Xeon).", "optB88-vdW single point on a slab in our DFT code, with a search for lower electronic states, 2 runs (72 to 82 atoms): 57 to 116 s each on 16 vCPUs (Intel Xeon).", "RPBE single point on a slab in our DFT code, with a search for lower electronic states, 2 runs (72 to 82 atoms): 35 to 80 s each on 16 vCPUs (AMD EPYC, Intel Xeon).", "rev-vdW-DF2 force constants of an adsorbate by finite differences in our DFT code, 2 runs (82 atoms): 455 to 1,815 s each on 16 vCPUs (AMD EPYC, Intel Xeon)."]}